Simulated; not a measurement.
{"formula": "HgIn4P4S", "space_group": "R3m", "property": "lattice thermal conductivity", "of": {"temperature_K": 600}, "method": {"name": "the phonons' Boltzmann equation with three-phonon, four-phonon and isotope scattering, and wave-like tunnelling between branches, on forces from r²SCAN+rVV10", "program": "The DFT code, phono3py 4.13 and FourPhonon 1.3, with our own scripts for the force constants", "known_error": "In our test of r²SCAN near 300 K on 7 crystals with such strongly damped phonons, it was typically a factor of 1.4 from the measured value, and mostly too low."}, "notes": ["The crystal is taken as perfectly ordered, and any mixing of its elements on one kind of site, as in a solid solution, would usually lower the conductivity, and greatly if their masses differ widely.", "The conductivity is a mean over directions, for the perfect lattice as it is at 0 K, whether or not that survives to this temperature.", "The force constants were fitted to the forces in 142 randomly displaced supercells, with Born charges found by perturbation theory with r²SCAN.", "The strongest bonds set the cubic forces' share, which says little of a loosely held atom.", "The carriers' medians are weighted by the heat that each mode carries, and that of the free path needn't be the product of the other two. These medians follow whichever modes still carry the heat, so more scattering can raise them.", "The carriers' speed along a direction is only its part that way, and the figures that name no direction are of the mean.", "Branches are counted from the lowest at each wavevector.", "The phonons' mesh has 867 wavevectors, and a listed mode's share of the heat is that of all its equivalent wavevectors together. The modes nearest Γ also stand for the longer waves that the mesh misses, so their shares, and those of the lowest frequencies, depend on the mesh. The four-phonon rates are sampled at random, so the lifetime and share of a mode that is scattered mostly that way can be far off.", "Tunnelling between branches is in the conductivity, and is left out of the shares of the heat and of the medians.", "The grains' walls are taken to scatter every phonon. The values by axis within one grain have the bulk crystal's tunnelling.", "Wavevectors q are in the reciprocal axes of the conventional cell.", "The values leave out spin–orbit coupling.", "The remaining notes are on the crystal's structure and ground state.", "Without spin–orbit coupling, a narrow gap in r²SCAN+rVV10 of a compound of Sb, Te, Hg or Tl can be too wide as well as too narrow."], "caution": "Some of these results are doubtful; see the notes after them.", "values": {"conductivity_W_per_m_K": 2.0, "conductivity_by_axis_W_per_m_K": {"a": 2.6, "b": 2.6, "c": 0.73}, "isotopically_pure_conductivity_W_per_m_K": 2.0, "conductivity_in_100_nm_grains_W_per_m_K": 1.7, "conductivity_by_axis_within_one_100_nm_grain_W_per_m_K": {"a": 2.3, "b": 2.3, "c": 0.56}, "frequency_below_which_heat_is_carried_in_100_nm_grains_cm-1": {"50%": 69, "90%": 137}, "percent_of_heat_by_the_lowest_three_branches_in_100_nm_grains": 7, "lattice_thermal_diffusivity_mm2_per_s": 1.3, "isochoric_heat_capacity_MJ_per_m3_K": 1.58, "heat_carriers": {"median_free_path_nm": 11, "median_speed_km_per_s": 1.9, "median_lifetime_ps": 6.2, "percent_of_heat_capacity_that_carries_half_the_heat": 4.3}, "heat_carriers_along_the_best_direction": {"median_speed_km_per_s": 1.4, "median_lifetime_ps": 6.2, "percent_of_heat_capacity_that_carries_half_the_heat": 3.1}, "heat_carriers_along_the_worst_direction": {"median_speed_km_per_s": 1.7, "median_lifetime_ps": 6.3, "percent_of_heat_capacity_that_carries_half_the_heat": 0.2}, "frequency_below_which_heat_is_carried_cm-1": {"50%": 69, "90%": 132}, "percent_of_heat_by_frequency_cm-1": {"0 to 20": 3, "20 to 40": 10, "40 to 60": 23, "60 to 80": 32, "80 to 100": 13, "100 to 120": 5, "120 to 140": 7, "140 to 160": 6, "over 160": 2}, "percent_of_heat_by_branch": {"1": 1, "2": 4, "3": 2, "4": 8, "5": 8, "6": 6, "7 to 30": 70}, "modes_that_carry_the_most_heat": [{"branch": 8, "at": "q = (1/17, 1/17, 1)", "equivalent_wavevectors": 12, "frequency_cm-1": 54, "speed_km_per_s": 4.1, "lifetime_ps": 11, "percent_of_heat": 2.7}, {"branch": 7, "at": "q = (0, 0, 1)", "equivalent_wavevectors": 2, "frequency_cm-1": 32, "speed_km_per_s": 4.7, "lifetime_ps": 24, "percent_of_heat": 2.5}, {"branch": 2, "at": "q = (1/17, 0, 0)", "equivalent_wavevectors": 6, "frequency_cm-1": 13, "speed_km_per_s": 2.0, "lifetime_ps": 43, "percent_of_heat": 1.6}, {"branch": 8, "at": "q = (2/17, 0, 1)", "equivalent_wavevectors": 6, "frequency_cm-1": 56, "speed_km_per_s": 3.9, "lifetime_ps": 12, "percent_of_heat": 1.3}, {"branch": 6, "at": "q = (1/17, 1/17, 0)", "equivalent_wavevectors": 6, "frequency_cm-1": 47, "speed_km_per_s": 3.8, "lifetime_ps": 9.9, "percent_of_heat": 1.1}, {"branch": 7, "at": "q = (0, 1/17, 1)", "equivalent_wavevectors": 6, "frequency_cm-1": 41, "speed_km_per_s": 3.8, "lifetime_ps": 6.8, "percent_of_heat": 1.0}, {"branch": 8, "at": "q = (2/17, 0, 0)", "equivalent_wavevectors": 6, "frequency_cm-1": 55, "speed_km_per_s": 3.6, "lifetime_ps": 9.6, "percent_of_heat": 0.9}, {"branch": 6, "at": "q = (1/17, 0, 1)", "equivalent_wavevectors": 6, "frequency_cm-1": 37, "speed_km_per_s": 3.9, "lifetime_ps": 6.1, "percent_of_heat": 0.9}], "heat_capacity_weighted_anharmonic_linewidth_percent_of_frequency": 4.6, "that_linewidth_without_four_phonon_scattering_percent": 2.4, "cubic_forces_at_classical_thermal_displacements_percent_of_harmonic": 26, "four_phonon_percent_of_heat_carrying_phonons_scattering": 37, "tunnelling_percent_of_conductivity": 5}, "structure": {"cell": {"a": 4.158, "c": 51.099}, "sites": [["Hg", "3a", 0, 0, 0], ["In", "3a", 0, 0, 0.1974], ["In", "3a", 0, 0, 0.3976], ["In", "3a", 0, 0, 0.5969], ["In", "3a", 0, 0, 0.7975], ["P", "3a", 0, 0, 0.0481], ["P", "3a", 0, 0, 0.2474], ["P", "3a", 0, 0, 0.4477], ["P", "3a", 0, 0, 0.8475], ["S", "3a", 0, 0, 0.6455]], "relaxed_in": "r²SCAN+rVV10", "starting_structure": "a calculated one, made by putting other elements into a structure from the Materials Project or the Crystallography Open Database and relaxing it with the learned potential PET-OMat"}, "ground_state": {"method": "r²SCAN+rVV10", "program": "dft", "energy_above_hull_meV_per_atom": 26, "magnetic_order": "none"}, "notes_on_the_results": {"notes": ["The conductivity would be 76% higher without four-phonon scattering, and 1% lower in the relaxation-time approximation. The rise without four-phonon scattering is more than those collisions' share suggests, partly since it rests on modes with little other scattering, which are sampled coarsely.", "Our own correction for the longest sound waves, which phono3py's mesh samples poorly, gives 4% of the conductivity.", "Tunnelling isn't calculated again for the mean values without four-phonon scattering, with one isotope of each element and in grains, but is held at 0.10 W/(m K).", "By the fitted force constants, the lowest optical mode at Γ is 22 cm⁻¹, moving the atoms mostly perpendicular to c, with 69% of its kinetic energy on Hg and 22% on In; and the lowest mode of the waves that double the cell, at q = (0, 0, 3/2), is 17 cm⁻¹, moving the atoms mostly perpendicular to c, with 81% of its kinetic energy on Hg. Under 40 cm⁻¹ the fit can be off by tens of cm⁻¹, and can hide a weak instability.", "At 600 K its phonons are strongly damped. Heat then also shifts their frequencies, which is left out, and can change the value by a third or more.", "A separate calculation of its harmonic spectrum, by frozen waves, found no imaginary mode at its own wavevectors."]}, "run_times": {"this_property": ["Drawing of randomly displaced supercells: 1 s on 4 vCPUs (AMD EPYC).", "r²SCAN+rVV10 single point, 142 runs: from 6 s (30 atoms, 8 k-points) to 36 s (50 atoms, 24 k-points) on 16 vCPUs (AMD EPYC), summing to 25 min.", "r²SCAN+rVV10 single point, 4 runs (40 atoms, 4 k-points): 15 to 17 s each on 4 vCPUs (AMD EPYC), summing to 65 s.", "r²SCAN DFPT permittivity and Born charges with their ground state (10 atoms, 196 k-points, further k-points of its own for the field's response): 1.8 min on 16 vCPUs (AMD EPYC).", "phono3py and FourPhonon, phonon Boltzmann transport with three-phonon scattering and randomly sampled four-phonon processes, after a fit of force constants to given forces (10 atoms, 867 three-phonon q-points): 3.1 min on 16 vCPUs (AMD EPYC).", "Together these used 8.1 vCPU-hours."]}}